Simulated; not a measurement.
{"formula": "Sr2LaGe6", "space_group": "P6/mmm", "property": "orbital make-up of the electronic states", "method": {"name": "r²SCAN, with Löwdin's projections of the states", "program": "our DFT code", "known_error": "In our tests on 61 crystals, our DFT code and VASP agreed within 0.05 eV on a centre and 1 point on a share nine times in ten, but another choice of orbitals often changes a share by 10 to 60% of itself, and typically moves a centre by 0.1 eV, or by 0.3 for an early metal's d and 0.7 for a metal's p."}, "notes": ["Our DFT code projects the states on free atoms' orbitals, made orthogonal by Löwdin's method, and our own script averages over energy, so counts and shares are approximate.", "A shell's centre is the mean energy of the middle 80% of its filled states, over all its element's atoms, and its marks are the means around their 10% and 90% points. Its count includes its share of the bonds, so a formally empty shell has one too.", "Energies are from the Fermi level, and states are counted down to −12 eV, or −17 for La 5d, Ge 4s and Ge 4p. A shell may have gaps between its marks, so its centre is a mean and needn't be a level. Weight in a distant band can pull a mark far out, and the centre too.", "Densities of states are of both spins, and are converged to about 5%, except beside narrow peaks and in dips. Those at the Fermi level are averaged over about 0.1 eV, so beside a steep edge they take in its tail.", "The rest of the states lies in shells that aren't named, such as most elements' outer s, or in no orbital, as between the atoms. Most metals' empty p shells aren't projected on, so their neighbours' counts and shares take in part of that weight.", "The empty d shell of Sr is projected on for the shares, and not for the counts.", "The d shells of Sr and La are wide enough to take in part of the neighbours' states, so their weight in the filled states and at the Fermi level can be too high.", "The f shell of La is empty in the free atom, so its count is mixed in from other states, and its weight in the filled states and at the Fermi level depends much on the projection."], "structure": {"cell": {"a": 7.679, "c": 4.422}, "sites": [["Sr", "2c", "1/3", "2/3", 0], ["La", "1a", 0, 0, 0], ["Ge", "6k", 0.3303, 0, 0.5]], "relaxed_in": "r²SCAN", "starting_structure": "a calculated one from the Alexandria database"}, "values": {"filled_shells": {"La 5d": {"electrons_per_atom": 2.1, "centre_eV": -2.3, "lower_mark_eV": -8.5, "upper_mark_eV": -0.5}, "La 4f": {"electrons_per_atom": 0.2, "centre_eV": -1.36, "lower_mark_eV": -5.5, "upper_mark_eV": -0.1}, "Ge 4s": {"electrons_per_atom": 1.5, "centre_eV": -8.51, "lower_mark_eV": -11.1, "upper_mark_eV": -2.2}, "Ge 4p": {"electrons_per_atom": 2.9, "centre_eV": -3.11, "lower_mark_eV": -7.9, "upper_mark_eV": -0.8}}, "states_at_the_fermi_level_per_eV_per_atom": 0.41, "mean_states_per_eV_per_atom_in_ranges_from_the_fermi_level": {"−1.5 to 0 eV": 0.46, "−0.3 to 0 eV": 0.4, "0 to 0.3 eV": 0.41, "0 to 1.5 eV": 0.49}, "shares_at_the_fermi_level_percent": {"Ge 4p": 47, "Ge 4s": 17, "Sr 4d": 14, "La 5d": 12, "La 4f": 4, "the rest": 5}, "states_at_the_fermi_level_per_eV_per_atom_of_its_element": {"Sr 4d": 0.26, "La 5d": 0.46, "La 4f": 0.13, "Ge 4s": 0.11, "Ge 4p": 0.29}}, "ground_state": {"method": "r²SCAN", "program": "our DFT code", "energy_above_hull_meV_per_atom": 79, "magnetic_order": "none"}, "notes_on_the_results": {"notes": ["Within 1.5 eV of the Fermi level the density of states, per eV and atom and averaged over about 0.1 eV, is highest (0.67) at the upper end of that range. Within 1.5 eV of the Fermi level it is lowest (0.38) at −0.10 eV."]}, "run_times": {"this_property": ["Our DFT code, r²SCAN single point with density of states, 2 runs (9 atoms, 288 k-points, 1,500-point k-mesh for the density of states): 16 to 18 s each on 16 vCPUs (AMD EPYC).", "Of these, the runs added for the analysis of the shells (methods run: r²SCAN) used 4.8 vCPU-minutes.", "Of these, the runs added for the analysis of the Fermi level (methods run: r²SCAN) used 4.3 vCPU-minutes.", "A calculation may also rest on runs that weren't added for it."]}}